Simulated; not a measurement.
{"formula": "Li2CoCl4", "space_group": "P2/m", "property": "dielectric response", "method": {"name": "r²SCAN+U (U = 2.3 eV on Co) finite displacements for the vibrations and the Born charges, by forces and Berry phases, and HSE06 perturbation theory for the electronic permittivity, at 0 K, in its magnetic order", "program": "dft", "known_error": "In our tests of this method on magnetic insulators in which HSE06 gave a value, most of them with a U, the electronic permittivity was typically 5% from the measured one (12 crystals, whose mean errors reached 10%), and the static one typically 7% (15, many measured at room temperature, whose mean errors reached 21%)."}, "notes": ["The indices and the reflectance, at normal incidence, hold well below the gap and above the vibrations, and the polarisability is by Clausius and Mossotti's relation. A single permittivity is a mean over directions, and the single index and the reflectance follow from the mean electronic permittivity. The principal indices are listed lowest first, and the birefringence is their spread.", "Tensors have x along a and y in the plane of a and b, and a Born tensor is that of the atom at its site's listed position, with a row for each direction of the field. An element's sites are numbered in the structure's order.", "The listed frequencies are harmonic, at Γ and transverse, with each degenerate set given once. Stability away from Γ wasn't calculated.", "The remaining notes are on the crystal's structure and ground state.", "In our tests on five chlorides and bromides, the gap in r²SCAN with a U was up to 1.5 eV too narrow.", "r²SCAN+U can choose the wrong magnetic order, or give one to a crystal that really has none.", "With a U, an order of the d orbitals can distort a crystal far more than it really does."], "caution": "Some of these results are doubtful; see the notes after them.", "values": {"static_permittivity": 8.4, "electronic_permittivity": 3.01, "ionic_permittivity": 5.39, "refractive_index": 1.73, "principal_refractive_indices": [1.694, 1.733, 1.775], "birefringence": 0.081, "reflectance_below_the_gap": 0.072, "electronic_polarisability_Å3_per_formula_unit": 12.8, "static_permittivity_tensor": [[8.45, 0, -0.12], [0, 8.89, 0], [-0.12, 0, 7.86]], "electronic_permittivity_tensor": [[2.96, 0, -0.06], [0, 3.15, 0], [-0.06, 0, 2.91]], "born_charges_e": [{"site": "Li1", "mean": 1.17, "tensor": [[1.46, 0, 0.13], [0, 1.17, 0], [0.09, 0, 0.89]]}, {"site": "Li2", "mean": 1.17, "tensor": [[0.88, 0, -0.12], [0, 1.17, 0], [-0.09, 0, 1.47]]}, {"site": "Co", "mean": 1.94, "tensor": [[1.85, 0, -0.18], [0, 2.36, 0], [-0.18, 0, 1.61]]}, {"site": "Cl1", "mean": -1.05, "tensor": [[-0.97, 0, 0.03], [0, -1.27, 0], [0.04, 0, -0.9]]}, {"site": "Cl2", "mean": -1.09, "tensor": [[-1.12, 0, 0.05], [0, -1.08, 0], [0.04, 0, -1.08]]}], "infrared_active_frequencies_cm-1": [104, 126, 160, 188, 201, 203, 205, 213, 214, 227, 302, 355], "permittivity_that_each_adds": [0.04, 0.01, 0.05, 0.29, 1.72, 1.39, 0.51, 0.01, 1.36, 0.01, 0.0, 0.01], "other_optical_frequencies_cm-1": [116, 123, 141, 164, 213, 245], "highest_polar_longitudinal_frequency_cm-1": 364}, "structure": {"cell": {"a": 6.261, "b": 3.597, "c": 6.296, "beta": 109.55}, "sites": [["Li", "1a", 0, 0, 0], ["Li", "1g", 0.5, 0, 0.5], ["Co", "1e", 0.5, 0.5, 0], ["Cl", "2m", 0.2692, 0, 0.7669], ["Cl", "2n", 0.2608, 0.5, 0.2391]], "relaxed_in": "r²SCAN+U (U = 2.3 eV on Co)", "starting_structure": "a calculated one from the Materials Project"}, "ground_state": {"method": "r²SCAN+U", "program": "dft", "energy_above_hull_meV_per_atom": 0, "magnetic_order": "antiferromagnetic"}, "notes_on_the_results": {"notes": ["Those differ slightly, which adds to the error of any difference between the runs, and can by itself fail a check.", "Perturbation theory here doesn't take r²SCAN with spin, so the electronic permittivity is HSE06's, on the same structure. The field's k-mesh was a little too coarse. So HSE06's response is corrected by half of the change that PBEsol+U shows from that mesh to a converged one, since HSE06's electronic permittivity changed by about that share in our tests. Uncorrected, the mean electronic permittivity is 2.98.", "Of the 5.39 that the ions add to the mean permittivity, 1.72 comes from the vibration at 201 cm⁻¹ (kinetic energy 76% Li and 19% Cl), 1.39 from that at 203 cm⁻¹ (70% Li, 18% Cl and 12% Co) and 1.36 from that at 214 cm⁻¹ (52% Li, 28% Cl and 20% Co). The lowest vibration that adds 0.1 or more is at 188 cm⁻¹ (48% Li and 46% Cl), and adds 0.29. The polar vibrations' mean frequency, weighted by what each adds and taken over inverse squares, is 204 cm⁻¹.", "The lowest optical vibration's kinetic energy is 45% Cl, 28% Co and 26% Li, and the highest one's 88% Li.", "The structure's symmetry forbids piezoelectricity.", "For comparison, the crystal was relaxed again and calculated wholly in PBEsol, with a U of 3.32 eV on Co. Its volume there is 3.1% smaller. Its gap on the k-mesh is then 2.47 eV. That gives a mean electronic permittivity of 3.37 and a static one of 8.34, with the lowest vibration at 103 cm⁻¹. That relaxation, and any run in PBEsol with phonons or Berry phases, count in this record's times, but not in its values.", "The remaining notes are on the crystal's structure and ground state.", "The crystal's structure is within 0.1 Å of space group Cmmm.", "The crystal's relaxation began in space group Cmmm with 7 atoms in the primitive cell, and didn't keep that symmetry."]}, "run_times": {"this_property": ["r²SCAN+U finite-difference Γ-point phonons with their ground state (14 atoms, 40 k-points, spin-polarised): 2.6 min on 16 vCPUs (AMD EPYC).", "r²SCAN+U single point with Berry-phase polarisation, 15 runs (14 atoms, 84 k-points, spin-polarised): 7 to 22 s each on 16 vCPUs (AMD EPYC), summing to 4.4 min.", "HSE06 single point (14 atoms, 8 k-points, spin-polarised): 74 s on 16 vCPUs (AMD EPYC).", "HSE06 DFPT permittivity and Born charges with their ground state (14 atoms, 8 k-points, spin-polarised): 10 min on 16 vCPUs (AMD EPYC).", "PBEsol+U single point, 6 runs (14 atoms, spin-polarised): from 7 s (24 k-points, light settings) to 15 s (40 k-points) on 4 vCPUs (AMD EPYC), summing to 60 s.", "PBEsol+U single point (14 atoms, 144 k-points, spin-polarised): 10 s on 16 vCPUs (AMD EPYC).", "PBEsol+U search for the lowest filling of the orbitals, 3 runs (14 atoms, 8 k-points, spin-polarised, light settings): 5 to 31 s each on 4 vCPUs (AMD EPYC), summing to 41 s.", "PBEsol+U single point with band energies, 4 runs (14 atoms, 144 k-points, spin-polarised): from 9 s (bands at 26 k-points) to 16 s (bands at 82 k-points) on 16 vCPUs (AMD EPYC), summing to 51 s.", "PBEsol+U DFPT permittivity and Born charges with their ground state (14 atoms, 8 k-points, spin-polarised): 74 s on 4 vCPUs (AMD EPYC).", "PBEsol+U DFPT permittivity and Born charges with their ground state (14 atoms, 60 k-points, further k-points of its own for the field's response, spin-polarised): 58 s on 16 vCPUs (AMD EPYC).", "PBEsol+U relaxation, 2 runs (14 atoms, spin-polarised): 10 s (40 k-points, 6 steps) and 12 s (144 k-points, 2 steps) on 16 vCPUs (AMD EPYC).", "PBEsol+U DFPT Γ-point phonons, permittivity and Born charges with their ground state (14 atoms, 60 k-points, 240-point k-mesh for the field's response in a reduced basis, 672-point k-mesh for the sum of the electric susceptibility, spin-polarised): 8.4 min on 16 vCPUs (AMD EPYC).", "Together these used 8.0 vCPU-hours."]}}